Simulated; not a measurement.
{"formula": "AgSnGeO5", "space_group": "C2/c", "property": "band gap", "method": {"name": "HSE06, without phonons or spin–orbit coupling, but for the values that name the coupling", "program": "dft", "known_error": "We have no test on such magnets, and in our tests on 44 magnetic insulators of 3d metals HSE06 missed the measured gap by 0.7 eV on average."}, "notes": ["Whether the gap is direct is judged in the zone of the magnetic cell, which is twice as large as the crystal's primitive cell and folds its bands.", "That is with the moments along c, and is only an estimate, since a magnet's band edges may be other states in the two methods.", "The remaining notes are on the crystal's structure and ground state.", "r²SCAN can choose the wrong magnetic order, or give one to a crystal that really has none."], "values": {"band_gap_eV": 2.18, "gap_type": "indirect", "least_direct_gap_eV": 2.26, "band_gap_with_spin_orbit_eV": 2.17, "sizes_of_the_largest_moments_within_atomic_spheres_μB": {"Ag": 0.5, "O": 0.21}}, "structure": {"cell": {"a": 6.484, "b": 9.037, "c": 7.499, "beta": 113.47}, "sites": [["Ag", "4e", 0, 0.3231, 0.25], ["Sn", "4a", 0, 0, 0], ["Ge", "4e", 0, 0.6863, 0.25], ["O", "4e", 0, 0.0886, 0.25], ["O", "8f", 0.1372, 0.1957, 0.6425], ["O", "8f", 0.1783, 0.4298, 0.9305]], "relaxed_in": "r²SCAN", "starting_structure": "a calculated one from the Alexandria database"}, "ground_state": {"method": "r²SCAN", "program": "dft", "energy_above_hull_meV_per_atom": 62, "band_gap_eV": 0.86, "band_gap_with_spin_orbit_eV": 0.85, "magnetic_order": "antiferromagnetic"}, "notes_on_the_results": {"notes": ["The gap with spin–orbit coupling is HSE06's, less the 0.01 eV that the coupling takes from the gap in r²SCAN on this structure."]}, "run_times": {"this_property": ["HSE06 single point with band energies (32 atoms, 24 k-points, bands at 7 k-points, spin-polarised): 95 s on 16 vCPUs (AMD EPYC)."]}}